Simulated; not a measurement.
{"formula": "CsNa2Cu2Cl6", "space_group": "P-1", "property": "band gap", "method": {"name": "HSE06, without phonons or spin–orbit coupling", "program": "dft", "known_error": "In our tests on 44 magnetic insulators of 3d metals, HSE06 missed the measured gap, mostly an edge of absorption, by 0.7 eV on average, and was usually too wide."}, "notes": ["Coordinates of k are in the reciprocal axes of the conventional cell.", "The remaining notes are on the crystal's structure and ground state.", "r²SCAN binds monovalent Cu in halides too weakly against divalent Cu and the metal, by 0.3 to 0.5 eV for each Cu atom in our tests against measurement. So it makes the real CuCl, CuBr and CuI unstable, and halides with less Cu too stable.", "Without a U, r²SCAN+rVV10 can turn an insulating oxide or halide with moments into a metal.", "r²SCAN+rVV10 can give a metal moments that are too large, or that the real one lacks, and can choose the wrong order."], "caution": "The crystal's structure or ground state is in some doubt; see the notes after the results.", "structure": {"cell": {"a": 7.165, "b": 7.604, "c": 7.869, "alpha": 115.69, "beta": 120.01, "gamma": 99.41}, "sites": [["Cs", "1a", 0, 0, 0], ["Na", "2i", 0.325, 0.9569, 0.6387], ["Cu", "2i", 0.4203, 0.4987, 0.7896], ["Cl", "2i", 0.1776, 0.2578, 0.8011], ["Cl", "2i", 0.2689, 0.7305, 0.8163], ["Cl", "2i", 0.5154, 0.2759, 0.5902]], "relaxed_in": "r²SCAN+rVV10", "starting_structure": "a calculated one from the Alexandria database"}, "values": {"band_gap_eV": 0.41, "gap_type": "direct", "valence_top_at": "zone-boundary point k = (0, 0.5, 0)", "conduction_bottom_at": "zone-boundary point k = (0, 0.5, 0)", "least_direct_gap_eV": 0.41, "sizes_of_the_largest_moments_within_atomic_spheres_μB": {"Cu": 0.37}}, "ground_state": {"method": "r²SCAN+rVV10", "program": "dft", "energy_above_hull_meV_per_atom": 93, "band_gap_eV": 0.0, "magnetic_order": "ferromagnetic", "kind_of_order_is_decided_in_this_method": false}, "notes_on_the_results": {"notes": ["Both edges belong to the minority spin.", "The valence bands are as high at a point near k = (0.15, 0.16, −0.04), to within 0.01 eV.", "The remaining notes are on the crystal's structure and ground state.", "The crystal's relaxation moved far from the starting structure.", "The magnetic order is undecided, since the lowest states are too close to rank with confidence.", "The ground state's Fermi level lies about 0.1 eV below a gap of about 3.3 eV, with 1 hole between them for every 11 atoms."]}, "run_times": {"this_property": ["HSE06 single point with band energies, 3 runs (11 atoms, 4×4×4 k-mesh, spin-polarised): from 47 s (bands at 3 k-points) to 73 s (bands at 7 k-points) on 32 vCPUs (Intel Xeon), summing to 2.9 min.", "PBEsol+U single point, 2 runs (11 atoms, 12 k-points, spin-polarised): 6 to 9 s each on 4 vCPUs (Intel Xeon).", "PBEsol+U search for the lowest filling of the orbitals (11 atoms, 12 k-points, spin-polarised, light settings): 37 s on 4 vCPUs (Intel Xeon).", "Together these used 96 vCPU-minutes."]}}